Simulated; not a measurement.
{"formula": "C6H14O", "space_group": "C2/m", "property": "spin–orbit splittings at the band edges", "method": {"name": "r²SCAN with spin–orbit coupling", "program": "dft", "known_error": "In our tests on 11 semiconductors with no atom heavier than tellurium, r²SCAN's split-off energies were typically 5% under the measured ones (in Carrier and Wei, arXiv:cond-mat/0403409), while its gaps are usually too narrow, and its spin splittings have had only one test against measurement (Sakano et al., arXiv:1205.3005)."}, "notes": ["The bands, and so the gap, were made self-consistent with spin–orbit coupling, with no atom moved.", "The crystal has an inversion, which with time reversal keeps every level twofold, so no band's spins are split.", "Coordinates of k are in the reciprocal axes of the conventional cell.", "The remaining notes are on the crystal's structure and ground state.", "In a crystal of molecules, the gap in r²SCAN+rVV10 was typically 35 to 45% narrower than by G₀W₀ in our tests."], "structure": {"cell": {"a": 14.617, "b": 7.4, "c": 6.041, "beta": 101.94}, "sites": [["C", "4i", 0.0975, 0, 0.2558], ["C", "4i", 0.2029, 0, 0.3243], ["C", "4i", 0.3391, 0, 0.1487], ["C", "4i", 0.3516, 0, 0.9048], ["C", "8j", 0.1178, 0.3302, 0.7287], ["H", "4i", 0.0664, 0, 0.4053], ["H", "4i", 0.4256, 0, 0.8974], ["H", "8j", 0.0435, 0.3239, 0.7325], ["H", "8j", 0.073, 0.1192, 0.1545], ["H", "8j", 0.1229, 0.3312, 0.5508], ["H", "8j", 0.1519, 0.2091, 0.8105], ["H", "8j", 0.1813, 0.38, 0.1823], ["H", "8j", 0.2272, 0.1192, 0.4282], ["O", "4i", 0.2387, 0, 0.1237]], "relaxed_in": "r²SCAN+rVV10", "starting_structure": "a measured one from the Crystallography Open Database"}, "values": {"r²SCAN_gap_without_the_coupling_eV": 5.7, "r²SCAN_gap_with_the_coupling_eV": 5.7, "valence_top_at": "near k = (0.67, 0, 0)", "conduction_bottom_at": "Γ", "valence_spin_splitting_meV": 0, "valence_spin_splitting_coefficient_α_eV_Å": 0, "conduction_spin_splitting_meV": 0, "conduction_spin_splitting_coefficient_α_eV_Å": 0}, "ground_state": {"method": "r²SCAN+rVV10", "program": "dft", "energy_above_hull_meV_per_atom": 78, "magnetic_order": "none"}, "notes_on_the_results": {"notes": ["Without the coupling, neither edge is a threefold level that lies clear of the other bands, so no split-off energy is given.", "The remaining notes are on the crystal's structure and ground state.", "Its volume ends 9% smaller than in the measured structure from which it began. The calculation leaves out thermal and zero-point expansion."]}, "run_times": {"this_property": ["r²SCAN single point (42 atoms, 32 k-points): 12 s on 4 vCPUs (AMD EPYC).", "r²SCAN single point (42 atoms, 120 k-points): 7 s on 16 vCPUs (AMD EPYC).", "r²SCAN single point with band energies, 2 runs (42 atoms, 32 k-points): 6 s (bands at 10 k-points) and 10 s (bands at 78 k-points) on 16 vCPUs (AMD EPYC).", "r²SCAN+SOC single point with band energies (42 atoms, 32 k-points, with a search for the band edges over many further k-points): 17 s on 16 vCPUs (AMD EPYC).", "Together these used 11 vCPU-minutes."]}}